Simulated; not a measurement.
{"formula": "Ca2Bi2O5", "space_group": "P2_1/c", "property": "lattice thermal conductivity", "of": {"temperature_K": 300}, "method": {"name": "harmonic phonons by finite displacements in r²SCAN", "program": "Our DFT code for the forces and phonopy 4.13 for the interpolation, with our own scripts for the force constants and sums", "known_error": "In our tests of r²SCAN, 11 of 136 crystals with a measured structure had an imaginary mode, and in 7 crystals whose lowest mode was at 20i to 73i cm⁻¹, VASP's lay within 9 cm⁻¹ of it."}, "notes": ["Wavevectors q are in the reciprocal axes of the conventional cell.", "The vibrations are calculated without spin–orbit coupling, which can shift them with such heavy atoms.", "The remaining notes are on the crystal's structure and ground state.", "With spin–orbit coupling a gap in r²SCAN is usually too narrow, so it needn't be nearer the real one than the gap without."], "caution": "Some of these results are doubtful; see the notes after them.", "values": {"conductivity_W_per_m_K": null}, "structure": {"cell": {"a": 7.034, "b": 6.665, "c": 6.243, "beta": 104.15}, "sites": [["Ca", "4e", 0.3892, 0.0811, 0.2093], ["Bi", "4e", 0.1235, 0.6187, 0.2297], ["O", "2a", 0, 0, 0], ["O", "4e", 0.3104, 0.6779, 0.9396], ["O", "4e", 0.3339, 0.1041, 0.8197]], "relaxed_in": "r²SCAN", "starting_structure": "a guess, made by putting other elements into another crystal's structure, and relaxing or resizing it with learned potentials"}, "ground_state": {"method": "r²SCAN", "program": "our DFT code", "energy_above_hull_meV_per_atom": 51, "magnetic_order": "none"}, "notes_on_the_results": {"notes": ["No conductivity was calculated, since the Boltzmann equation needs every phonon to be real.", "There are imaginary modes at 7 of the 8 wavevectors that were calculated. The lowest calculated mode is 60i cm⁻¹ at q = (1/2, 0, 0). It has 56% of its kinetic energy on O, 23% on Ca and 22% on Bi. O moves furthest. So the crystal would distort at 0 K, unless zero-point motion prevents it. Heat can make such a structure stable, which harmonic phonons can't show.", "The remaining notes are on the crystal's structure and ground state.", "Another structure of this formula, one from the Materials Project in space group P-1, lies 44 meV per atom below the crystal.", "Without spin–orbit coupling, a wide gap in r²SCAN of an oxide of Bi is typically within about 10% of the measured edge of absorption."]}, "run_times": {"this_property": ["Our DFT code, r²SCAN single point (18 atoms, 96 k-points): 35 s on 4 vCPUs (AMD EPYC).", "Our DFT code, r²SCAN single point, 131 runs: from 10 s (18 atoms, 96 k-points) to 51 s (36 atoms, 48 k-points) on 16 vCPUs (AMD EPYC), summing to 61 min.", "Our DFT code, r²SCAN DFPT permittivity and Born charges with their ground state (18 atoms, 60 k-points, further k-points of its own for the field's response): 48 s on 16 vCPUs (AMD EPYC).", "phonopy, phonon spectrum and thermal properties from given force constants (18 atoms): 7 s on 4 vCPUs (AMD EPYC).", "phonopy, phonon density of states from given force constants (18 atoms): 3 s on 4 vCPUs (AMD EPYC).", "Together these used 17 vCPU-hours."]}}